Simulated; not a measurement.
{"formula": "ErSF", "space_group": "P4/nmm", "property": "lattice thermal conductivity", "of": {"temperature_K": 300}, "method": {"name": "the phonons' Boltzmann equation with three-phonon, four-phonon and isotope scattering, and wave-like tunnelling between branches, on forces from r²SCAN", "program": "Our DFT code, phono3py 4.13 and FourPhonon 1.3, with our own scripts for the force constants", "known_error": "In our test of r²SCAN near 300 K on 44 crystals that are bonded in three dimensions, it lay typically 13% above single crystals' measured values and 50% above polycrystals', and one in ten was off by a factor of 2."}, "notes": ["The conductivity is a mean over directions, for the perfect lattice as it is at 0 K, whether or not that survives to this temperature.", "The force constants were fitted to the forces in 108 randomly displaced supercells, with Born charges found by perturbation theory in our DFT code with r²SCAN.", "The strongest bonds set the cubic forces' share, which says little of a loosely held atom.", "The carriers' medians are weighted by the heat that each mode carries, and that of the free path needn't be the product of the other two. These medians follow whichever modes still carry the heat, so more scattering can raise them.", "Branches are counted from the lowest at each wavevector.", "The phonons' mesh has 2,025 wavevectors, and a listed mode's share of the heat is that of all its equivalent wavevectors together. The modes nearest Γ also stand for the longer waves that the mesh misses, so their shares, and those of the lowest frequencies, depend on the mesh.", "Tunnelling between branches is in the conductivity, and is left out of the shares of the heat and of the medians.", "The 4f levels of Er, which scatter phonons and hold heat in a real crystal, are left out.", "Wavevectors q are in the reciprocal axes of the conventional cell.", "Our tests of these vibrations against measurement had no crystal with a partly filled 4f shell in the core.", "The remaining notes are on the crystal's structure and ground state.", "Er is calculated as trivalent, with its 4f electrons held in the core, so their moment and levels are left out. Its PAW file is pslibrary's, regenerated with an added f projector that was set by agreement with VASP.", "The gap in r²SCAN is typically 20 to 30% too narrow, by our tests."], "caution": "The crystal's structure or ground state is in some doubt; see the notes after the results.", "structure": {"origin_choice": 2, "cell": {"a": 3.722, "c": 6.759}, "sites": [["Er", "2c", 0.25, 0.25, 0.2258], ["S", "2c", 0.25, 0.25, 0.645], ["F", "2a", 0.75, 0.25, 0]], "relaxed_in": "r²SCAN", "starting_structure": "a measured one from the Crystallography Open Database"}, "values": {"conductivity_W_per_m_K": 5.0, "conductivity_by_axis_W_per_m_K": {"a": 5.4, "b": 5.4, "c": 4.2}, "isotopically_pure_conductivity_W_per_m_K": 5.0, "conductivity_in_100_nm_grains_W_per_m_K": 3.6, "conductivity_by_axis_within_one_100_nm_grain_W_per_m_K": {"a": 4.0, "b": 4.0, "c": 2.8}, "frequency_below_which_heat_is_carried_in_100_nm_grains_cm-1": {"50%": 84, "90%": 259}, "percent_of_heat_by_the_lowest_three_branches_in_100_nm_grains": 58, "lattice_thermal_diffusivity_mm2_per_s": 2.1, "isochoric_heat_capacity_MJ_per_m3_K": 2.38, "heat_carriers": {"median_free_path_nm": 21, "median_speed_km_per_s": 2.7, "median_lifetime_ps": 7.2, "percent_of_heat_capacity_that_carries_half_the_heat": 1.3}, "frequency_below_which_heat_is_carried_cm-1": {"50%": 67, "90%": 230}, "percent_of_heat_by_frequency_cm-1": {"0 to 50": 38, "50 to 100": 35, "100 to 150": 13, "150 to 200": 2, "200 to 250": 5, "250 to 300": 4, "over 300": 4}, "percent_of_heat_by_branch": {"1": 20, "2": 22, "3": 27, "4": 9, "5": 7, "6": 1, "7 to 18": 14}, "modes_that_carry_the_most_heat": [{"branch": 3, "at": "q = (1/15, 0, 0)", "equivalent_wavevectors": 4, "frequency_cm-1": 30, "speed_km_per_s": 5.0, "lifetime_ps": 52, "percent_of_heat": 4.7}, {"branch": 3, "at": "q = (0, 0, 1/9)", "equivalent_wavevectors": 2, "frequency_cm-1": 27, "speed_km_per_s": 4.9, "lifetime_ps": 91, "percent_of_heat": 3.4}, {"branch": 3, "at": "q = (1/15, 0, 1/9)", "equivalent_wavevectors": 8, "frequency_cm-1": 41, "speed_km_per_s": 5.0, "lifetime_ps": 23, "percent_of_heat": 3.3}, {"branch": 1, "at": "q = (1/15, 0, 1/9)", "equivalent_wavevectors": 8, "frequency_cm-1": 22, "speed_km_per_s": 2.7, "lifetime_ps": 67, "percent_of_heat": 2.8}, {"branch": 2, "at": "q = (1/15, 0, 0)", "equivalent_wavevectors": 4, "frequency_cm-1": 20, "speed_km_per_s": 3.3, "lifetime_ps": 62, "percent_of_heat": 2.4}, {"branch": 3, "at": "q = (1/15, 1/15, 0)", "equivalent_wavevectors": 4, "frequency_cm-1": 45, "speed_km_per_s": 5.2, "lifetime_ps": 29, "percent_of_heat": 2.3}, {"branch": 2, "at": "q = (1/15, 0, 1/9)", "equivalent_wavevectors": 8, "frequency_cm-1": 25, "speed_km_per_s": 3.1, "lifetime_ps": 30, "percent_of_heat": 1.6}, {"branch": 3, "at": "q = (2/15, 1/15, 1/9)", "equivalent_wavevectors": 16, "frequency_cm-1": 74, "speed_km_per_s": 4.7, "lifetime_ps": 8.2, "percent_of_heat": 1.5}], "heat_capacity_weighted_anharmonic_linewidth_percent_of_frequency": 2.6, "cubic_forces_at_classical_thermal_displacements_percent_of_harmonic": 13, "four_phonon_percent_of_heat_carrying_phonons_scattering": 6, "tunnelling_percent_of_conductivity": 4}, "ground_state": {"method": "r²SCAN", "program": "our DFT code", "energy_above_hull_meV_per_atom": 0, "magnetic_order_without_4f_moments": "none"}, "notes_on_the_results": {"notes": ["The conductivity would be 6% higher without four-phonon scattering, and 1% lower in the relaxation-time approximation.", "Our own correction for the longest sound waves, which phono3py's mesh samples poorly, gives 10% of the conductivity.", "The grains' walls are taken to scatter every phonon. The conductivity in grains includes 0.21 W/(m K) of tunnelling, which was calculated again with the walls' scattering added to the modes' widths. The values by axis within one grain include tunnelling.", "Tunnelling isn't calculated again for the mean values without four-phonon scattering and with one isotope of each element, but is held at 0.21 W/(m K).", "By the fitted force constants, the lowest optical mode at Γ is 86 cm⁻¹, moving the atoms mostly perpendicular to c, with 96% of its kinetic energy on Er; and the lowest mode of the waves that double the cell, at Z, is 63 cm⁻¹, moving the atoms mostly perpendicular to c, with 85% of its kinetic energy on Er and 15% on S. A mode can be low because its atoms are heavy, so these shares needn't show which atom is held most loosely.", "A separate calculation of its harmonic spectrum, by frozen waves, found no imaginary mode at its own wavevectors.", "The remaining notes are on the crystal's structure and ground state.", "Learned potentials relaxed some other structures of this formula and put them higher, and DFT didn't calculate them, so one may still be lower."]}, "run_times": {"this_property": ["Drawing of randomly displaced supercells: 1 s on 4 vCPUs (Intel Xeon).", "Our DFT code, r²SCAN single point, 100 runs: from 10 s (18 atoms, 25 k-points) to 28 s (30 atoms, 15 k-points) on 4 vCPUs (AMD EPYC), summing to 30 min.", "Our DFT code, r²SCAN single point, 12 runs (30 atoms): from 7 s (24 k-points) to 15 s (48 k-points) on 16 vCPUs (AMD EPYC), summing to 2.0 min.", "Our DFT code, r²SCAN DFPT permittivity and Born charges with their ground state (6 atoms, 150 k-points, 600-point k-mesh for the field's response in a reduced basis, 1,568-point k-mesh for the sum of the electric susceptibility): 70 s on 4 vCPUs (AMD EPYC).", "phono3py and FourPhonon, phonon Boltzmann transport with three-phonon scattering and randomly sampled four-phonon processes, after a fit of force constants to given forces (6 atoms, 2,025 three-phonon q-points): 3.9 min on 16 vCPUs (AMD EPYC).", "Together these used 3.7 vCPU-hours."]}}